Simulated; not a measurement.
{"formula": "Ti4Ir5Zn", "space_group": "P4/mmm", "property": "relaxed structure and formation energy", "method": {"name": "r²SCAN", "program": "our DFT code", "known_error": "On alloys and other crystals with few anions or none in our tests, it missed measured formation enthalpies by 0.05 eV per atom and volumes by 1.5% on average. Its competing phases and elements may have used any of our builds. Put on one zero, their energies agreed within 0.13 meV per atom in nine of ten, but about one magnetic run in fifty ended in another state."}, "notes": ["A learned potential took the relaxation's first steps, and DFT finished it. No distortion of lower symmetry was looked for, except any that an order of spins or orbitals brings, so the crystal may be unstable against one.", "The values with spin–orbit coupling rest on a further run, with no atom moved. All the others leave it out. In our tests on six compounds, our DFT code and VASP differed by 0.01 eV per atom on average in the coupling's effect on the formation energy.", "The hull is built from a list of measured and predicted phases of these elements, in the same method. Most of those were relaxed by a learned potential and then loosely by DFT, which in a few left the potential's cell as it was.", "In our tests the cohesive energies of 22 transition metals missed by 0.4 eV per atom on average, and a compound carries its elements' errors in proportion.", "The states at the Fermi level are averaged over about 0.1 eV.", "A label such as Ti1 counts that element's sites, in the structure's order.", "The formation energy is relative to ω-Ti (lower in r²SCAN than its usual form), fcc Ir and hcp Zn.", "Our list of phases has no other structure of this formula, so none was compared."], "values": {"formation_energy_eV_per_atom": -0.849, "energy_above_hull_meV_per_atom": 46, "cohesive_energy_eV_per_atom": 6.43, "band_gap_eV": 0.0, "states_at_fermi_level_per_eV_per_atom": 0.63, "unenhanced_sommerfeld_coefficient_mJ_per_K2_per_mol_of_atoms": 1.47, "density_g_per_cm3": 13.83, "volume_Å3_per_atom": 14.62, "magnetic_order": "none", "formation_energy_with_spin_orbit_eV_per_atom": -0.837, "band_gap_with_spin_orbit_eV": 0.0, "states_at_fermi_level_with_spin_orbit_per_eV_per_atom": 0.64, "dimensions_of_bonding": 3, "is_polar": false, "nearest_neighbours_Å": {"Ti–Ir": 2.6, "Ir–Zn": 2.65}, "neighbours": {"Ti1": "8 Ir at 2.72 Å and 6 Ti (4 at 2.96, 1 at 3.43 and 1 at 3.46 Å)", "Ti2": "8 Ir (4 at 2.60 and 4 at 2.69 Å), 5 Ti (4 at 2.96 and 1 at 3.43 Å) and 1 Zn at 3.17 Å", "Ir1": "8 Ti at 2.72 Å and 4 Ir at 2.96 Å [cuboctahedron]", "Ir2": "8 Ti (4 at 2.69 and 4 at 2.72 Å) and 4 Ir at 2.96 Å", "Ir3": "4 Ti at 2.60 Å, 4 Zn at 2.65 Å and 4 Ir at 2.96 Å", "Zn": "8 Ir at 2.65 Å and 4 Zn at 2.96 Å"}, "lowest_mixture_of_other_formulas": [{"formula": "TiIr", "space_group": "Cmmm", "share_of_atoms": 0.6, "formation_energy_eV_per_atom": -0.957, "structure_is_from": "OQMD"}, {"formula": "TiIr2Zn", "space_group": "Fm-3m", "share_of_atoms": 0.4, "formation_energy_eV_per_atom": -0.801, "structure_is_from": "the Materials Project"}], "energy_above_that_mixture_meV_per_atom": 46}, "structure": {"cell": {"a": 2.962, "c": 16.665}, "sites": [["Ti", "2g", 0, 0, 0.1037], ["Ti", "2g", 0, 0, 0.3096], ["Ir", "1c", 0.5, 0.5, 0], ["Ir", "2h", 0.5, 0.5, 0.2081], ["Ir", "2h", 0.5, 0.5, 0.4023], ["Zn", "1b", 0, 0, 0.5]], "relaxed_in": "r²SCAN", "before_relaxation": {"source": "a calculated one from the Alexandria database", "space_group": "P4/mmm", "cell": {"a": 2.957, "c": 17.087}, "sites": [["Ti", "2g", 0, 0, 0.1033], ["Ti", "2g", 0, 0, 0.3086], ["Ir", "1c", 0.5, 0.5, 0], ["Ir", "2h", 0.5, 0.5, 0.2064], ["Ir", "2h", 0.5, 0.5, 0.4003], ["Zn", "1b", 0, 0, 0.5]]}}, "notes_on_the_results": {"notes": ["No lower state came from starting with parallel or opposed spins."]}, "run_times": {"relaxation_and_ground_state": ["The learned potential PET-MAD, first guess at the structure, which DFT may not use (10 atoms): 9 s on 4 vCPUs (AMD EPYC).", "Our DFT code, r²SCAN single point, 7 runs (10 atoms): from 13 s (288 k-points, light settings) to 30 s (288 k-points, spin-polarised, light settings) on 4 vCPUs (Intel Xeon), summing to 2.6 min.", "Our DFT code, r²SCAN single point, 4 runs (20 atoms, 144 k-points, spin-polarised, light settings): 16 to 28 s each on 16 vCPUs (Intel Xeon), summing to 85 s.", "Our DFT code, r²SCAN relaxation, 2 runs (10 atoms): 8 s (324 k-points, 6 steps) and 17 s (576 k-points, 5 steps) on 16 vCPUs (Intel Xeon).", "Our DFT code, r²SCAN single point with band energies (10 atoms, 507 k-points, bands at 169 k-points): 8 s on 16 vCPUs (Intel Xeon).", "Our DFT code, r²SCAN single point with density of states (10 atoms, 162 k-points, 1,296-point k-mesh for the density of states): 20 s on 4 vCPUs (Intel Xeon).", "Our DFT code, r²SCAN+SOC single point with density of states (10 atoms, 162 k-points, 1,296-point k-mesh for the density of states): 34 s on 16 vCPUs (Intel Xeon).", "Together these used 53 vCPU-minutes."]}}